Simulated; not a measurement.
{"conductor": "CoSi2 (fluorite)", "grain_boundary": "asymmetric 61.9° boundary (1 -5 5)/(-7 -1 1) (Σ17)", "guest": "Cl", "series": ["3.96 guests per nm² at the asymmetric 61.9° boundary (1 -5 5)/(-7 -1 1) (Σ17) of CoSi2 (fluorite)"], "method_of_the_energies": "Plane-wave PAW DFT in our DFT code, at 0 K, without vibrations or spin–orbit coupling. The periodic cell has 242 atoms, and two boundaries about 15 Å apart, which an inversion makes alike. r²SCAN relaxed its atoms (to 0.015 eV/Å, on a coarser mesh, and without the program's test for saddles) and its third vector. The energies are single points on a mesh of 20 k-points in the whole zone, in a single layer along the normal, with a Gaussian smearing of 0.15 eV extrapolated to none, and with the search for lower electronic states on. Those in PBEsol and RPBE are on r²SCAN's structures, scaled evenly to each method's own bulk volume. The plane waves fade out smoothly around 540 eV in r²SCAN, 510 eV in PBEsol and 510 eV in RPBE. The segregation energy is the mean cost of moving a guest to the boundary from the perfect crystal, so a negative one favours the boundary. In the perfect crystal the guest is taken as an added atom, and has the lowest of 8 forms that r²SCAN relaxed, in holes that a learned potential proposed, or from starts based on forms that our separate searches had found in other cells. That cell is fixed, and has 144 sites and 80 k-points. Any of the host's formula units that are gained or lost count at the bulk's energy. The clean boundary has the same cutoffs and k-points.", "method_of_the_resistance": "Landauer transmission at zero bias between two semi-infinite perfect crystals, from plane-wave PAW DFT in our DFT code, in r²SCAN, PBEsol and LAK (the meta-GGA of Lebeda, Aschebrock and Kümmel), all on one structure. The junction's potential comes from a slab of 361 atoms, with about 15 Å or more of each crystal, k-points that span 38 Å or more, a Gaussian smearing of 0.1 eV and no search for lower electronic states. Each crystal's potential comes from a bulk run of its own. The plane waves fade out smoothly around 540 eV in r²SCAN, 510 eV in PBEsol and 570 eV in LAK. The conductance per area, G, is averaged over the electrons' energies at 300 K, with the atoms at rest, and is summed over 58 inequivalent k-points in r²SCAN, on a fixed mesh of 14×8. With G₁ and G₂ the perfect crystals' ballistic conductances, the specific resistance is 1/G − (1/G₁ + 1/G₂)/2, a formula that takes the arriving electrons' directions to be randomised. 1 fΩ m² is 10⁻¹⁵ Ω m². The junction is one boundary of the periodic cell, cut midway to the next on each side, and not relaxed again. The program's second, refined self-consistent run was left out.", "structure_found_by": "The clean boundary is the lowest that r²SCAN relaxed after a search on learned potentials. Each of its repeats was given 4 guests. 4 independent searches, and one more from their best, made 6,448 trials on the learned PET-MAD-XS, many with annealing, that varied the guests' places and the host's atoms. The learned PET-MAD ranked the best, and another learned potential annealed the lowest again. r²SCAN relaxed 21 candidates, and this is the lowest that ended soundly, as the relaxation's mesh ranked them. No larger repeat was tried, and the search kept the boundary to a layer about 10 Å thick. The host could rebuild, so the added resistance includes any change of the host's own form, and the segregation energy any gain that the clean boundary's search had missed.", "tests": "For three lone O and C atoms at such boundaries in Ru and Cu, finer meshes at the boundary changed the segregation energy by at most 0.025 eV (2.5%). A finer sum over k-points, with 15 Å of each crystal in place of 11, changed the added resistance by at most 3% of itself. Thicker grains weren't tested with a guest. Without one, grains about 1.7 times as thick changed the resistance by 7% in MoSi2, by 4% in Cu and by under 2% in seven other conductors. On 15 ordered grain boundaries in 11 conductors, 25 Å of each crystal in the slab changed the resistance by at most 0.5%. As a second code, SIESTA with TBtrans repeated 21 of our smaller general boundaries and faults in PBEsol, on the same structures and by the same formula. Of those, 9 had guests, and all were drawn at random. Our DFT code's whole resistance differed from SIESTA's by a median 0.9%, and by at most 19%.", "lab_check": "We found no usable measurement of what a known amount of an impurity adds to a boundary's resistance. On elemental metals' clean boundaries this method missed its lab check, as in earlier studies, since real polycrystals resisted up to several times as much. These energies haven't been compared with measurements.", "geometry": {"chosen": "At random, from the boundaries with unlike planes on the two sides that fit a small periodic cell, are turned by over 15° and lie over 10° from a symmetric one, leaving out those near Σ3 to Σ11. It stands for a general boundary, but isn't a draw from a real film's.", "lower grain": {"plane": "(1 -5 5)", "along_x": "[0 -1 -1]"}, "upper grain": {"plane": "(-7 -1 1)", "along_x": "[0 -1 -1]"}, "disorientation_deg": 61.9, "that_smallest_equivalent_rotation's_axis_from_the_boundary's_normal_deg": 37, "sigma": 17, "largest_strain_of_either_grain_in_the_plane_percent": 0.0, "r²SCAN_lattice_constants_A": [5.316, 5.316, 5.316]}, "doubts": ["Some of these results are doubtful; see the notes after them."], "guests_per_nm2": 3.96, "segregation_energy_eV": {"r²SCAN": -2.56, "PBEsol": -2.12, "RPBE": -2.32}, "resistance": {"r²SCAN": {"specific_resistance_fOhm_m2": 2.55, "conductance_per_fOhm_m2": 0.2626, "perfect_crystal's_ballistic_conductance_per_fOhm_m2": {"lower grain": 0.8, "upper grain": 0.792}, "percent_of_channels_reflected": {"lower grain": 67.2, "upper grain": 66.8}, "percent_that_must_reflect_for_want_of_a_channel_at_the_same_wavevector_of_this_cell": {"lower grain": 6.0, "upper grain": 5.0}, "change_in_the_resistance_on_every_other_k_point_percent": -0.8}, "PBEsol": {"specific_resistance_fOhm_m2": 2.44, "conductance_per_fOhm_m2": 0.2716, "perfect_crystal's_ballistic_conductance_per_fOhm_m2": {"lower grain": 0.806, "upper grain": 0.801}, "percent_of_channels_reflected": {"lower grain": 66.3, "upper grain": 66.1}, "percent_that_must_reflect_for_want_of_a_channel_at_the_same_wavevector_of_this_cell": {"lower grain": 6.0, "upper grain": 5.0}, "change_in_the_resistance_on_every_other_k_point_percent": -1.1}, "LAK": {"specific_resistance_fOhm_m2": 2.65, "conductance_per_fOhm_m2": 0.2554, "perfect_crystal's_ballistic_conductance_per_fOhm_m2": {"lower grain": 0.796, "upper grain": 0.784}, "percent_of_channels_reflected": {"lower grain": 67.9, "upper grain": 67.4}, "percent_that_must_reflect_for_want_of_a_channel_at_the_same_wavevector_of_this_cell": {"lower grain": 6.0, "upper grain": 5.0}, "change_in_the_resistance_on_every_other_k_point_percent": -0.5}}, "its_range_across_methods_as_percent_of_their_mean": 8.3, "resistivity_that_one_such_boundary_across_a_line_every_10_nm_would_add_uOhm_cm": {"r²SCAN": 25.5, "PBEsol": 24.4, "LAK": 26.5}, "the_clean_boundary": {"r²SCAN_energy_J_m2": 1.13, "specific_resistance_fOhm_m2": {"r²SCAN": 2.97, "PBEsol": 2.86, "LAK": 3.09}}, "added_resistance": {"fOhm_m2": {"r²SCAN": -0.42, "PBEsol": -0.42, "LAK": -0.44}, "as_percent_of_the_clean": {"r²SCAN": -14.0, "PBEsol": -14.7, "LAK": -14.2}, "agreement": "Every method has the resistance fall.", "fOhm_m2_on_every_other_k_point": {"r²SCAN": -0.49, "PBEsol": -0.5, "LAK": -0.49}}, "the_boundary": {"about": "In r²SCAN, against the perfect crystal with as many atoms. An atom is disturbed if its dozen or so nearest neighbours lie, as a root mean square, over 0.23 Å from their places on either side, where one of the wrong element counts as missing. Those counts, the distances and the holes are of the host's atoms alone. A guest's neighbours reach to 1.25 times its shortest bond to another element, allowing for the atoms' sizes.", "guests": [{"height_over_the_boundary's_plane_A": 0.2, "neighbours_A": [["Si", 2.17], ["Co", 2.38]], "Voronoi_volume_A3": 18.9, "Bader_charge_e": -0.74}, {"height_over_the_boundary's_plane_A": -0.6, "neighbours_A": [["Si", 2.22], ["Co", 2.37], ["Co", 2.38]], "Voronoi_volume_A3": 17.9, "Bader_charge_e": -0.67}, {"height_over_the_boundary's_plane_A": 0.9, "neighbours_A": [["Si", 2.22], ["Co", 2.28]], "Voronoi_volume_A3": 20.4, "Bader_charge_e": -0.69}, {"height_over_the_boundary's_plane_A": 0.6, "neighbours_A": [["Si", 2.18], ["Co", 2.24]], "Voronoi_volume_A3": 18.1, "Bader_charge_e": -0.73}], "the_guest_in_the_bulk": {"sort": "an added atom, 0.0 Å from a site of Co, which leaves 1 Co over 1 Å from any site", "neighbours_A": [["Si", 2.61], ["Si", 2.61], ["Si", 2.61], ["Si", 2.61], ["Si", 2.62], ["Si", 2.62], ["Si", 2.62], ["Si", 2.62]], "Voronoi_volume_A3": 15.5, "Bader_charge_e": -0.87}, "with_the_guests": {"repeat's_area_A2": 100.9, "excess_volume_A3_per_A2": 0.96, "disturbed_atoms_per_nm2": 57.5, "thickness_of_their_layer_A": 8.7, "change_in_pairs_within_2.48_A_per_nm2": {"Si–Si": 4.0, "Si–Co": -17.8, "Co–Co": 0.0}, "shortest_distances_A": {"Si–Si": {"here": 2.33, "in_the_bulk": 2.66}, "Si–Co": {"here": 2.14, "in_the_bulk": 2.3}, "Co–Co": {"here": 2.49, "in_the_bulk": 3.76}}, "roomiest_hole's_distance_to_its_atoms_A": {"here": 3.26, "in_the_bulk": 2.3}}, "clean": {"repeat's_area_A2": 100.9, "excess_volume_A3_per_A2": 0.18, "disturbed_atoms_per_nm2": 66.4, "thickness_of_their_layer_A": 9.1, "change_in_pairs_within_2.48_A_per_nm2": {"Si–Si": 5.9, "Si–Co": -12.9, "Co–Co": 0.0}, "shortest_distances_A": {"Si–Si": {"here": 2.29, "in_the_bulk": 2.66}, "Si–Co": {"here": 2.17, "in_the_bulk": 2.3}, "Co–Co": {"here": 2.54, "in_the_bulk": 3.76}}, "roomiest_hole's_distance_to_its_atoms_A": {"here": 2.3, "in_the_bulk": 2.3}}}, "structure": {"repeat_in_the_plane_A": [[7.5173, 0.0, 0.0], [1.8793, 13.4211, 0.0]], "lower_crystal": {"fills_the_heights_below_A": 0.0, "vectors_A": [[-3.7586, 0.0, 0.0], [-1.8793, -13.4211, 0.0], [0.0, 5.2632, 0.7443]], "atoms_A": [["Co", 3.759, 10.79, -0.372], ["Si", 1.879, 12.105, -0.186], ["Si", -1.879, 14.737, 0.186]]}, "atoms_between_A": [["Si", 7.521, 1.29, 0.182], ["Si", 3.764, 1.292, 0.184], ["Co", 1.88, 2.602, 0.365], ["Co", 5.643, 2.6, 0.377], ["Si", 3.761, 3.912, 0.523], ["Si", 7.516, 3.918, 0.586], ["Si", 3.768, 6.596, 0.898], ["Si", 7.518, 6.579, 0.959], ["Co", 1.874, 7.923, 1.068], ["Co", 5.647, 7.926, 1.143], ["Si", 3.758, 9.247, 1.296], ["Si", 7.513, 9.258, 1.312], ["Si", 3.763, 11.849, 1.665], ["Si", 7.515, 11.854, 1.673], ["Co", 5.635, 13.152, 1.9], ["Co", 1.884, 13.144, 1.901], ["Si", 1.876, 1.045, 2.057], ["Si", 5.644, 1.032, 2.058], ["Si", 1.894, 3.668, 2.388], ["Si", 5.653, 3.635, 2.406], ["Co", 3.794, 4.978, 2.542], ["Co", 7.513, 4.965, 2.659], ["Si", 1.897, 6.287, 2.703], ["Si", 5.655, 6.325, 2.784], ["Si", 1.863, 8.995, 3.064], ["Si", 5.638, 9.012, 3.129], ["Co", 3.747, 10.316, 3.42], ["Co", 7.515, 10.361, 3.472], ["Si", 1.883, 11.639, 3.608], ["Si", 5.631, 11.654, 3.623], ["Si", 3.752, 0.794, 3.911], ["Si", 7.535, 0.742, 3.959], ["Co", 1.862, 2.092, 4.112], ["Co", 5.667, 2.024, 4.143], ["Si", 3.785, 3.416, 4.187], ["Si", 7.509, 3.391, 4.283], ["Si", 3.803, 6.008, 4.534], ["Si", 7.513, 6.072, 4.647], ["Co", 1.895, 7.331, 4.713], ["Si", 7.617, 8.574, 4.748], ["Si", 3.668, 8.571, 4.752], ["Co", 5.672, 7.425, 4.834], ["Si", 3.751, 11.526, 5.272], ["Si", 7.51, 11.579, 5.365], ["Co", 5.582, 12.859, 5.773], ["Co", 1.907, 12.784, 5.885], ["Si", 1.848, 0.697, 5.961], ["Si", 2.048, 3.118, 5.989], ["Si", 5.652, 0.588, 6.0], ["Si", 5.525, 3.07, 6.008], ["Co", 3.803, 4.462, 6.219], ["Si", 2.239, 6.123, 6.517], ["Cl", 4.943, 8.912, 6.542], ["Si", 7.542, 4.574, 6.576], ["Si", 5.373, 6.047, 6.589], ["Cl", 7.161, 10.657, 7.302], ["Si", 3.911, 11.833, 7.579], ["Cl", 7.674, 7.655, 7.733], ["Co", 1.88, 4.25, 7.805], ["Co", 5.703, 4.202, 7.833], ["Si", 3.826, 0.261, 7.932], ["Cl", 2.348, 9.515, 8.007], ["Si", 0.09, 0.227, 8.009], ["Co", 3.687, 5.901, 8.254], ["Co", 5.545, 7.601, 8.421], ["Si", 1.92, 2.05, 8.459], ["Si", 5.695, 2.037, 8.496], ["Co", 5.718, 11.542, 8.968], ["Co", 2.114, 11.566, 8.975], ["Si", 3.797, 3.78, 9.032], ["Si", 7.559, 3.894, 9.077], ["Si", 5.713, 5.646, 9.557], ["Si", 1.907, 5.628, 9.584], ["Co", 3.802, 1.64, 9.689], ["Co", 7.566, 1.694, 9.714], ["Si", 3.852, 7.509, 9.839], ["Si", 7.367, 7.497, 9.883], ["Si", 5.654, 9.414, 9.996], ["Si", 1.952, 9.527, 10.195], ["Si", 7.611, 11.294, 10.374], ["Si", 3.904, 11.264, 10.391], ["Si", 1.965, 13.038, 10.727], ["Si", 5.721, 13.016, 10.745], ["Co", 3.824, 5.378, 10.75], ["Co", 7.599, 5.48, 10.755], ["Si", 5.695, 1.469, 11.12], ["Si", 1.933, 1.457, 11.124], ["Co", 7.594, 9.152, 11.272], ["Co", 3.781, 9.137, 11.335], ["Si", 3.813, 3.223, 11.532], ["Si", 7.581, 3.272, 11.544], ["Si", 5.701, 5.157, 12.041], ["Si", 1.953, 5.145, 12.063], ["Co", 3.842, 12.786, 12.066], ["Co", 7.599, 12.805, 12.068], ["Si", 3.822, 7.02, 12.372], ["Si", 7.59, 7.059, 12.419], ["Si", 5.698, 8.871, 12.633], ["Si", 1.928, 8.844, 12.711], ["Co", 5.699, 3.021, 12.825], ["Co", 1.94, 3.004, 12.839], ["Si", 7.589, 10.699, 13.012], ["Si", 3.827, 10.692, 13.037], ["Si", 1.954, 12.541, 13.391], ["Si", 5.718, 12.541, 13.39], ["Co", 5.703, 6.775, 13.652], ["Co", 1.947, 6.758, 13.675], ["Si", 5.714, 0.929, 13.779], ["Si", 1.95, 0.916, 13.782], ["Si", 7.576, 2.78, 14.161], ["Si", 3.826, 2.78, 14.162], ["Co", 5.714, 10.42, 14.316], ["Co", 1.941, 10.428, 14.338], ["Si", 5.704, 4.62, 14.547], ["Si", 1.945, 4.608, 14.555], ["Si", 3.832, 6.467, 14.951], ["Si", 7.574, 6.475, 14.963], ["Co", 3.836, 0.687, 15.101], ["Co", 7.588, 0.687, 15.104], ["Si", 5.713, 8.337, 15.317], ["Si", 1.946, 8.337, 15.33]], "upper_crystal": {"fills_the_heights_above_A": 15.476, "vectors_A": [[-3.7586, 0.0, 0.0], [1.8794, -13.4211, 0.0], [0.0, 3.6842, 0.7443]], "atoms_A": [["Co", 3.828, 8.049, 16.593], ["Si", 1.949, 8.313, 15.29], ["Si", -1.81, 8.839, 12.685]]}}, "notes_on_the_results": {"doubts": ["The host has changed its form, which the added resistance includes. With the guests taken out again, r²SCAN relaxes it to 4.84 eV a repeat above the clean form, where it has 2.06 fΩ m² against the clean form's 2.97.", "The segregation energy counts from the guest as an added atom in the bulk. ", "Fewer than two of the independent searches ended on a form that r²SCAN puts within 0.03 J/m² of this one, so a lower one may well exist.", "Of the clean boundary. In r²SCAN, PBEsol and LAK: a crystal's potential in the slab strays from its bulk's by over 0.15 eV somewhere, so the slab may be too short."]}, "run_times": ["search for the boundary's low forms, on the learned potentials PET-MAD-XS and PET-MAD, 5 runs: 6,063 to 6,151 s each on 32 vCPUs (AMD EPYC, Intel Xeon).", "anneals by molecular dynamics, and relaxations with a learned potential, and not DFT (242 atoms): 584 s on one shared H100.", "r²SCAN relaxation of a form of the boundary, in our DFT code, 21 runs (242 atoms): 13 to 35 s each on one H100.", "r²SCAN single points of the grains' perfect crystals, in our DFT code (3 atoms): 8 s on one H200.", "r²SCAN relaxation of the clean boundary, in our DFT code (234 atoms): 9 s on one H200.", "relaxations of the guest in the perfect crystal's holes, on the learned potential PET-MAD (145 atoms): 379 s on 32 vCPUs (AMD EPYC).", "r²SCAN relaxation of the guest in the perfect crystal, in our DFT code, 8 runs (145 atoms): 11 to 19 s each on one H100.", "r²SCAN single point of the perfect supercell, in our DFT code, 2 runs (144 atoms): 8 to 59 s each on one H200.", "r²SCAN single point of the guest in the perfect crystal, in our DFT code, 3 runs (145 atoms): 73 to 75 s each on one H100.", "PBEsol relaxation of the bulk, in our DFT code (3 atoms): 7 s on 16 vCPUs (AMD EPYC).", "PBEsol single point of the guest in the perfect crystal, in our DFT code (145 atoms): 47 s on one H100.", "PBEsol single point of the perfect supercell, in our DFT code (144 atoms): 26 s on one H200.", "RPBE relaxation of the bulk, in our DFT code (3 atoms): 10 s on 16 vCPUs (AMD EPYC).", "RPBE single point of the guest in the perfect crystal, in our DFT code (145 atoms): 43 s on one H100.", "RPBE single point of the perfect supercell, in our DFT code (144 atoms): 36 s on one H200.", "r²SCAN single point of the bicrystal with its guests, in our DFT code (242 atoms): 63 s on one H100.", "r²SCAN single points of the grains' perfect crystals, in our DFT code (3 atoms): 17 s on one H100.", "PBEsol single point of the bicrystal with its guests, in our DFT code (242 atoms): 26 s on one H100.", "PBEsol single points of the grains' perfect crystals, in our DFT code (3 atoms): 12 s on one H100.", "RPBE single point of the bicrystal with its guests, in our DFT code (242 atoms): 31 s on one H100.", "RPBE single points of the grains' perfect crystals, in our DFT code (3 atoms): 12 s on one H100.", "r²SCAN single point of the bicrystal, in our DFT code (234 atoms): 55 s on one H100.", "PBEsol single point of the bicrystal, in our DFT code (234 atoms): 28 s on one H100.", "RPBE single point of the bicrystal, in our DFT code (234 atoms): 45 s on one H100.", "r²SCAN transmission in our DFT code, 3 runs (357 to 361 atoms): 184 to 226 s each on one H100.", "PBEsol transmission in our DFT code, 2 runs (357 to 361 atoms): 174 to 175 s each on one H100.", "LAK transmission in our DFT code, 2 runs (357 to 361 atoms): 200 to 211 s each on one H100.", "r²SCAN relaxation of the boundary with its guests taken out again, in our DFT code (234 atoms): 27 s on one H100."]}